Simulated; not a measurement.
{"material": "PdBi₂ on InAlAs₂(001)", "family": "metallic compounds on III–V and II–VI semiconductors", "design": {"semiconductor": "InAlAs2", "face": "(001)", "contact": "PdBi2"}, "name": "PdBi₂ on InAlAs₂(001)", "semiconductor": "InAlAs2", "semiconductor_face": "(001)", "contact": "PdBi2", "contact_structure": "relaxed from COD 9012855", "contact_space_group": "C2/m", "spin": "none, so any magnetic order is left out", "terminating_element": null, "segregated_element": null, "method": "Periodic cells of alternating semiconductor and contact, each with two interfaces and its own orientation of the contact, which takes the strain. The learned potential PET-MAD chose each cell's endings and arrangement. Our DFT code then relaxed all but the semiconductor's middle in r²SCAN (PAW, 480 eV). A barrier joins r²SCAN's Fermi level to the bulk's HSE06 band edges through the electrostatic potential in that middle, with spin–orbit coupling in the valence edge. It and the interface energy are means of the cell's two interfaces. The interface energy is against the bulk semiconductor and the strained contact, whose strain energy is the learned potential's, at the chemical potentials given, which are in the middle of any range that is left free, and against the pure element for any added atoms. That with no reservoir has each cell at the potentials that favour it least, of those that the two crystals allow with the difference between the two mixed elements held as given. A relaxation has settled once its forces are under 0.12 eV/Å and the next step promises under 0.03 eV, or once they are under 0.35 eV/Å and two steps have gained under 0.03 eV.", "check_against_measurements": {"summary": "This method failed its comparison with measurements on such contacts. Against 47 published barriers of cleanly laid contacts on III–V crystals, nearly all pure metals and two on an antimony-covered face, it was 0.30 eV off (root mean square), and 0.19 eV too low on average. The difference between two contacts on one crystal was 0.22 eV off, which is worse than the 0.17 eV of predicting none, though the difference between two semiconductors under one metal did beat that. These compounds, the ordered alloys and interface energies are unchecked. So these values are this method's, and aren't known to be a real contact's.", "properties": {}}, "notes": ["arsenic's chemical potential is against its layers as r²SCAN relaxed them, which lie much further apart than in grey arsenic", "every interface is clean and at 0 K; the search lets the outer 3 to 4 Å of each crystal mix, which for a reactive metal can take up most or all of the contact, as that may be only 11 Å thick", "the search is short and can miss the lowest arrangement, and the barriers have no image lowering or band bending", "the k-mesh is shifted to leave out the zone's centre, so states at a band's very edge aren't sampled; a negative barrier means that the Fermi level lies in the band, and its size is rough", "VASP supplied the band edges' small steps from the k-mesh to the true extrema, and the spin–orbit shift", "the two mixed elements' chemical potentials differ as the energies of formation of InAs and AlAs do, or as nearly as the contact allows", "InAlAs₂ is an ordered crystal, which stands for the alloy with equal parts"], "caution": "Some of these results are doubtful; see the notes after them.", "electron_barrier_eV": 0.64, "hole_barrier_eV": 0.72, "hse06_band_gap_eV": 1.36, "interface_energy_J_per_m2": 0.75, "interface_energy_with_no_reservoir_J_per_m2": 0.92, "values_are": "means over the cells", "cells_without_a_result": 0, "barrier_standard_error_eV": 0.07, "barrier_standard_error_is": "from the 0.14 eV by which such a contact's cells usually scatter", "chemical_potentials_against_the_elements_eV": {"In": -0.37, "Al": -0.85, "As": -0.37, "Pd": -0.3, "Bi": -0.15}, "cells": [{"contact_face": "(20-1)", "contact_strains_percent": [6.3, -0.1], "area_angstrom2": 103.6, "formula": "Al24As48Bi38In26Pd22", "electron_barrier_eV": 0.64, "hole_barrier_eV": 0.72, "interface_energy_J_per_m2": 0.63, "rough_electron_barriers_at_the_semiconductors_upper_and_lower_faces_from_the_field_in_its_middle_eV": [0.57, 0.7], "k_mesh": [4, 2, 1], "largest_force_eV_per_angstrom": 0.062, "relaxation_settled": true, "thickest_mixed_layer_angstrom": 1.4, "contact_atoms": 60, "contact_atoms_over_3.6_angstrom_from_the_semiconductors": 39, "structure_from_the_learned_potential": {"lattice_angstrom": [[-8.311, 0.0, 0.0], [-4.156, -12.467, 0.0], [-2.74, -0.089, 39.434]], "species": ["Bi", "Bi", "Bi", "Bi", "Bi", "Bi", "Pd", "Pd", "Pd", "Bi", "Bi", "Pd", "Bi", "Pd", "Pd", "Bi", "In", "Pd", "In", "In", "In", "Bi", "In", "In", "As", "As", "As", "As", "As", "As", "Al", "Al", "Al", "Al", "Al", "Al", "As", "As", "As", "As", "As", "As", "In", "In", "In", "In", "In", "In", "As", "As", "As", "As", "As", "As", "Al", "Al", "Al", "Al", "Al", "Al", "As", "As", "As", "As", "As", "As", "In", "In", "In", "In", "In", "In", "As", "As", "As", "As", "As", "As", "Al", "Al", "Al", "Al", "Al", "Al", "As", "As", "As", "As", "As", "As", "In", "In", "In", "In", "In", "In", "As", "As", "As", "As", "As", "As", "Al", "Al", "Al", "Al", "Al", "Al", "As", "As", "As", "As", "As", "As", "In", "In", "Bi", "Bi", "Bi", "Pd", "Pd", "Bi", "Bi", "Bi", "Pd", "Bi", "Bi", "Bi", "Bi", "Bi", "Bi", "Pd", "Pd", "Pd", "Pd", "Pd", "Pd", "Bi", "Bi", "Bi", "Bi", "Bi", "Bi", "Bi", "Bi", "Bi", "Bi", "Bi", "Bi", "Pd", "Pd", "Pd", "Pd", "Pd", "Pd", "Bi", "Bi", "Bi"], "cartesian_positions_angstrom": [[-9.164, -8.724, -14.803], [-2.154, -4.58, -14.714], [-3.631, -0.403, -14.635], [-6.974, -5.938, -14.51], [-5.607, -10.036, -14.384], [-8.309, -1.806, -14.216], [-2.509, -2.455, -12.996], [-9.296, -6.472, -13.013], [-8.016, -10.557, -12.986], [-5.134, -3.276, -12.783], [-3.895, -7.184, -12.968], [-5.697, -12.329, -12.613], [-10.889, -11.57, -12.618], [-10.109, -8.864, -12.052], [-4.444, -0.633, -11.895], [-8.982, -4.086, -11.698], [-7.33, -8.225, -11.801], [-4.7, -9.62, -11.793], [-6.665, -11.016, -10.492], [-2.194, -1.652, -10.408], [-10.218, -6.712, -10.338], [-6.176, -5.845, -10.324], [-6.217, -1.713, -10.227], [-10.505, -10.155, -9.854], [-8.382, -1.993, -8.735], [-4.488, -10.383, -8.695], [-4.011, -6.27, -8.668], [-4.126, -2.073, -8.598], [-8.309, -10.441, -8.491], [-8.271, -6.241, -8.543], [-8.254, -8.319, -7.193], [-8.288, -4.086, -7.303], [-4.2, -8.345, -7.295], [-4.089, -4.17, -7.285], [-4.181, -0.058, -7.168], [-0.05, 0.04, -7.293], [-10.403, -8.318, -5.943], [-2.033, -4.148, -5.919], [-6.202, -8.305, -5.867], [-6.198, -4.153, -5.95], [-10.449, -12.467, -5.907], [-6.24, -12.475, -5.882], [-10.389, -10.389, -4.298], [-2.078, -6.233, -4.298], [-6.233, -10.389, -4.298], [-6.233, -6.233, -4.298], [-6.233, -2.078, -4.298], [-2.078, -2.078, -4.298], [-8.311, -10.389, -2.695], [-8.311, -6.233, -2.695], [-4.156, -10.389, -2.695], [-4.156, -6.233, -2.695], [-4.156, -2.078, -2.695], [-8.311, -2.078, -2.695], [-8.311, -8.311, -1.348], [-8.311, -4.156, -1.348], [-4.156, -8.311, -1.348], [-4.156, -4.156, -1.348], [-4.156, 0.0, -1.348], [0.0, 0.0, -1.348], [-10.389, -8.311, 0.0], [-2.078, -4.156, 0.0], [-6.233, -8.311, 0.0], [-6.233, -4.156, 0.0], [-10.389, -12.467, 0.0], [-6.233, -12.467, 0.0], [-10.389, -10.389, 1.603], [-2.078, -6.233, 1.603], [-6.233, -10.389, 1.603], [-6.233, -6.233, 1.603], [-6.233, -2.078, 1.603], [-2.078, -2.078, 1.603], [-8.311, -10.389, 3.206], [-8.311, -6.233, 3.206], [-4.156, -10.389, 3.206], [-4.156, -6.233, 3.206], [-4.156, -2.078, 3.206], [-8.311, -2.078, 3.206], [-8.311, -8.311, 4.554], [-8.311, -4.156, 4.554], [-4.156, -8.311, 4.554], [-4.156, -4.156, 4.554], [-4.156, 0.0, 4.554], [0.0, 0.0, 4.554], [-10.39, -8.314, 5.897], [-2.078, -4.14, 5.917], [-6.233, -8.313, 5.907], [-6.237, -4.175, 5.92], [-10.391, -12.483, 5.896], [-6.229, -12.479, 5.906], [-10.377, -10.4, 7.479], [-6.26, -2.086, 7.501], [-6.222, -10.397, 7.493], [-2.095, -6.233, 7.486], [-6.244, -6.255, 7.532], [-2.067, -2.066, 7.538], [-4.18, -2.06, 9.101], [-4.134, -10.456, 9.096], [-8.304, -10.356, 9.081], [-8.35, -6.212, 9.129], [-4.146, -6.316, 9.131], [-8.3, -2.056, 9.19], [-4.229, -4.181, 10.363], [-8.41, -12.418, 10.421], [-4.091, -8.435, 10.476], [-8.374, -8.295, 10.455], [-8.349, -4.152, 10.496], [-12.417, -12.445, 10.561], [-2.194, -4.119, 11.783], [-6.23, -8.322, 11.727], [-6.327, -12.443, 11.772], [-6.224, -4.215, 11.817], [-10.361, -8.557, 11.921], [-10.355, -12.247, 11.943], [-5.326, -6.284, 13.216], [-5.568, -2.027, 13.106], [-10.112, -6.286, 13.49], [-6.817, -10.351, 13.503], [-2.399, -2.053, 13.685], [-9.938, -10.403, 13.64], [-3.828, -6.707, 15.346], [-3.974, -11.135, 15.268], [-6.474, -7.467, 15.852], [-7.406, -3.101, 15.678], [-4.737, -2.241, 15.586], [-8.911, -11.97, 15.707], [-10.151, -8.676, 15.86], [-2.982, -4.253, 16.332], [-8.349, -5.652, 17.618], [-1.284, -1.39, 17.386], [-6.979, -10.078, 17.674], [-5.604, -4.805, 17.262], [-6.893, -0.611, 17.118], [-4.336, -9.108, 17.131], [-6.367, -7.452, 18.79], [-7.67, -3.086, 18.671], [-4.881, -11.518, 18.823], [-3.681, -6.63, 18.389], [-4.936, -2.289, 18.448], [-10.555, -10.645, 18.51], [-8.756, -8.046, 20.314], [-1.735, -3.759, 20.303], [-7.256, -12.204, 20.38], [-6.474, -5.063, 20.362], [-7.865, -0.955, 20.493], [-5.057, -9.265, 20.525], [-3.171, -6.552, 21.895], [-4.58, -2.434, 22.064], [-10.074, -10.851, 21.979], [-8.719, -5.679, 21.993], [-1.797, -1.552, 22.116], [-7.356, -9.909, 22.03], [-9.513, -8.246, 23.164], [-2.571, -4.084, 23.233], [-8.083, -12.48, 23.428], [-6.728, -7.39, 23.238], [-8.138, -3.215, 23.361], [-5.378, -11.532, 23.393]]}, "structure_relaxed_in_r2scan": {"lattice_angstrom": [[-8.311, 0.0, 0.0], [-4.156, -12.467, 0.0], [-2.702, -0.152, 39.533]], "species": ["Bi", "Bi", "Bi", "Bi", "Bi", "Bi", "Pd", "Pd", "Pd", "Bi", "Bi", "Pd", "Bi", "Pd", "Pd", "Bi", "In", "Pd", "In", "In", "In", "Bi", "In", "In", "As", "As", "As", "As", "As", "As", "Al", "Al", "Al", "Al", "Al", "Al", "As", "As", "As", "As", "As", "As", "In", "In", "In", "In", "In", "In", "As", "As", "As", "As", "As", "As", "Al", "Al", "Al", "Al", "Al", "Al", "As", "As", "As", "As", "As", "As", "In", "In", "In", "In", "In", "In", "As", "As", "As", "As", "As", "As", "Al", "Al", "Al", "Al", "Al", "Al", "As", "As", "As", "As", "As", "As", "In", "In", "In", "In", "In", "In", "As", "As", "As", "As", "As", "As", "Al", "Al", "Al", "Al", "Al", "Al", "As", "As", "As", "As", "As", "As", "In", "In", "Bi", "Bi", "Bi", "Pd", "Pd", "Bi", "Bi", "Bi", "Pd", "Bi", "Bi", "Bi", "Bi", "Bi", "Bi", "Pd", "Pd", "Pd", "Pd", "Pd", "Pd", "Bi", "Bi", "Bi", "Bi", "Bi", "Bi", "Bi", "Bi", "Bi", "Bi", "Bi", "Bi", "Pd", "Pd", "Pd", "Pd", "Pd", "Pd", "Bi", "Bi", "Bi"], "cartesian_positions_angstrom": [[-9.119, -8.717, -14.75], [-2.072, -4.562, -14.727], [-3.544, -0.388, -14.658], [-6.998, -5.885, -14.61], [-5.646, -10.03, -14.521], [-8.389, -1.735, -14.415], [-2.48, -2.449, -12.988], [-9.212, -6.464, -12.994], [-7.977, -10.563, -12.959], [-5.128, -3.286, -12.965], [-3.929, -7.16, -13.081], [-5.676, -12.309, -12.556], [-10.872, -11.594, -12.638], [-10.143, -8.836, -12.066], [-4.472, -0.706, -11.971], [-8.95, -4.061, -11.699], [-7.341, -8.242, -11.756], [-4.724, -9.575, -11.995], [-6.518, -10.934, -10.428], [-2.19, -1.608, -10.407], [-10.237, -6.708, -10.356], [-6.241, -5.849, -10.316], [-6.236, -1.605, -10.218], [-10.518, -10.183, -9.889], [-8.382, -2.02, -8.717], [-4.448, -10.413, -8.607], [-4.044, -6.276, -8.686], [-4.138, -2.073, -8.612], [-8.302, -10.445, -8.513], [-8.309, -6.232, -8.523], [-8.262, -8.334, -7.203], [-8.301, -4.091, -7.276], [-4.199, -8.334, -7.284], [-4.115, -4.179, -7.3], [-4.178, -0.06, -7.185], [-0.038, -0.001, -7.257], [-10.404, -8.318, -5.928], [-2.06, -4.147, -5.909], [-6.212, -8.304, -5.863], [-6.205, -4.154, -5.933], [-10.434, -12.468, -5.889], [-6.244, -12.48, -5.871], [-10.389, -10.389, -4.298], [-2.078, -6.233, -4.298], [-6.233, -10.389, -4.298], [-6.233, -6.233, -4.298], [-6.233, -2.078, -4.298], [-2.078, -2.078, -4.298], [-8.311, -10.389, -2.695], [-8.311, -6.233, -2.695], [-4.156, -10.389, -2.695], [-4.156, -6.233, -2.695], [-4.156, -2.078, -2.695], [-8.311, -2.078, -2.695], [-8.311, -8.311, -1.348], [-8.311, -4.156, -1.348], [-4.156, -8.311, -1.348], [-4.156, -4.156, -1.348], [-4.156, 0.0, -1.348], [0.0, 0.0, -1.348], [-10.389, -8.311, 0.0], [-2.078, -4.156, 0.0], [-6.233, -8.311, 0.0], [-6.233, -4.156, 0.0], [-10.389, -12.467, 0.0], [-6.233, -12.467, 0.0], [-10.389, -10.389, 1.603], [-2.078, -6.233, 1.603], [-6.233, -10.389, 1.603], [-6.233, -6.233, 1.603], [-6.233, -2.078, 1.603], [-2.078, -2.078, 1.603], [-8.311, -10.389, 3.206], [-8.311, -6.233, 3.206], [-4.156, -10.389, 3.206], [-4.156, -6.233, 3.206], [-4.156, -2.078, 3.206], [-8.311, -2.078, 3.206], [-8.311, -8.311, 4.554], [-8.311, -4.156, 4.554], [-4.156, -8.311, 4.554], [-4.156, -4.156, 4.554], [-4.156, 0.0, 4.554], [0.0, 0.0, 4.554], [-10.389, -8.31, 5.9], [-2.077, -4.14, 5.919], [-6.234, -8.315, 5.908], [-6.236, -4.172, 5.919], [-10.39, -12.468, 5.895], [-6.229, -12.472, 5.909], [-10.374, -10.391, 7.493], [-6.253, -2.075, 7.495], [-6.223, -10.395, 7.509], [-2.086, -6.232, 7.499], [-6.239, -6.256, 7.532], [-2.064, -2.063, 7.538], [-4.179, -2.044, 9.092], [-4.132, -10.448, 9.097], [-8.303, -10.352, 9.094], [-8.336, -6.217, 9.131], [-4.146, -6.314, 9.125], [-8.291, -2.055, 9.169], [-4.226, -4.168, 10.349], [-8.401, -12.416, 10.449], [-4.092, -8.427, 10.491], [-8.364, -8.292, 10.485], [-8.31, -4.147, 10.483], [-12.392, -12.45, 10.554], [-2.168, -4.116, 11.726], [-6.22, -8.306, 11.76], [-6.291, -12.417, 11.758], [-6.198, -4.187, 11.83], [-10.371, -8.535, 11.927], [-10.357, -12.26, 11.962], [-5.314, -6.25, 13.22], [-5.553, -2.017, 13.186], [-10.152, -6.262, 13.486], [-6.858, -10.339, 13.52], [-2.401, -2.054, 13.589], [-10.013, -10.389, 13.621], [-3.878, -6.727, 15.36], [-4.059, -11.089, 15.365], [-6.552, -7.463, 15.78], [-7.427, -3.116, 15.713], [-4.818, -2.211, 15.714], [-9.086, -11.942, 15.724], [-10.154, -8.704, 15.871], [-3.044, -4.237, 16.272], [-8.405, -5.689, 17.584], [-1.411, -1.452, 17.318], [-7.005, -10.061, 17.59], [-5.615, -4.78, 17.378], [-6.973, -0.627, 17.262], [-4.32, -9.008, 17.204], [-6.291, -7.435, 18.646], [-7.721, -3.072, 18.623], [-4.84, -11.489, 18.649], [-3.607, -6.536, 18.436], [-5.0, -2.28, 18.575], [-10.455, -10.625, 18.605], [-8.609, -8.003, 20.321], [-1.671, -3.753, 20.369], [-7.16, -12.208, 20.37], [-6.561, -5.096, 20.314], [-7.937, -0.91, 20.418], [-5.101, -9.286, 20.416], [-3.176, -6.645, 21.89], [-4.569, -2.456, 22.042], [-10.087, -10.849, 21.966], [-8.713, -5.704, 22.098], [-1.767, -1.56, 22.223], [-7.379, -9.929, 22.028], [-9.502, -8.272, 23.137], [-2.555, -4.136, 23.165], [-8.077, -12.479, 23.266], [-6.687, -7.441, 23.258], [-8.027, -3.192, 23.356], [-5.36, -11.51, 23.387]]}}, {"contact_face": "(100)", "contact_strains_percent": [2.8, 2.4], "area_angstrom2": 103.6, "formula": "Al24As48Bi45In30Pd25", "electron_barrier_eV": 0.75, "hole_barrier_eV": 0.61, "interface_energy_J_per_m2": 0.74, "rough_electron_barriers_at_the_semiconductors_upper_and_lower_faces_from_the_field_in_its_middle_eV": [0.89, 0.6], "depth_of_the_deepest_atom_whose_bonding_differs_from_the_bulks_angstrom": 4.5, "k_mesh": [4, 2, 1], "largest_force_eV_per_angstrom": 0.069, "relaxation_settled": true, "thickest_mixed_layer_angstrom": 0.2, "contact_atoms": 70, "contact_atoms_over_3.6_angstrom_from_the_semiconductors": 48, "structure_from_the_learned_potential": {"lattice_angstrom": [[4.156, 4.156, 0.0], [-12.467, 12.467, 0.0], [7.932, -4.27, 42.948]], "species": ["Bi", "Bi", "Bi", "Bi", "Pd", "Pd", "Pd", "Pd", "Pd", "Pd", "Bi", "Bi", "Pd", "Pd", "Bi", "Bi", "Bi", "In", "In", "In", "In", "In", "Pd", "In", "As", "As", "As", "As", "As", "As", "Al", "Al", "Al", "Al", "Al", "Al", "As", "As", "As", "As", "As", "As", "In", "In", "In", "In", "In", "In", "As", "As", "As", "As", "As", "As", "Al", "Al", "Al", "Al", "Al", "Al", "As", "As", "As", "As", "As", "As", "In", "In", "In", "In", "In", "In", "As", "As", "As", "As", "As", "As", "Al", "Al", "Al", "Al", "Al", "Al", "As", "As", "As", "As", "As", "As", "In", "In", "In", "In", "In", "In", "As", "As", "As", "As", "As", "As", "Al", "Al", "Al", "Al", "Al", "Al", "As", "As", "As", "As", "As", "As", "In", "In", "In", "In", "In", "In", "Bi", "Bi", "Bi", "Bi", "Bi", "Pd", "Bi", "Bi", "Bi", "Pd", "Pd", "Pd", "Pd", "Pd", "Pd", "Pd", "Bi", "Bi", "Bi", "Bi", "Bi", "Bi", "Bi", "Bi", "Bi", "Bi", "Bi", "Bi", "Bi", "Bi", "Bi", "Bi", "Pd", "Pd", "Pd", "Pd", "Pd", "Pd", "Pd", "Pd", "Bi", "Bi", "Bi", "Bi", "Bi", "Bi", "Bi", "Bi", "Bi", "Bi", "Bi", "Bi"], "cartesian_positions_angstrom": [[-0.343, 1.547, -15.212], [-6.726, 7.274, -14.837], [-3.269, 4.287, -14.76], [-9.854, 10.545, -14.553], [1.134, 2.433, -13.024], [-5.092, 6.062, -12.97], [-1.988, 2.264, -12.971], [-2.014, 6.01, -12.782], [-7.472, 13.721, -12.593], [-7.951, 10.873, -12.436], [3.567, 3.91, -12.442], [-4.995, 12.318, -12.351], [-6.204, 8.615, -12.34], [-10.266, 12.351, -12.304], [-3.304, 8.566, -12.181], [0.138, 8.012, -11.761], [-0.439, 4.017, -11.364], [-10.409, 14.189, -10.374], [-6.216, 14.67, -10.317], [-6.173, 6.798, -10.391], [-6.303, 10.25, -10.226], [2.091, 5.685, -10.21], [-8.152, 12.442, -10.131], [-2.191, 6.374, -10.106], [-8.353, 14.621, -8.654], [-4.105, 10.406, -8.722], [0.037, 2.03, -8.614], [-8.373, 10.337, -8.537], [0.005, 6.253, -8.575], [-4.271, 6.269, -8.572], [-4.158, 12.383, -7.236], [-8.288, 12.502, -7.315], [-0.0, 8.334, -7.229], [-4.135, 8.37, -7.275], [0.026, 0.02, -7.202], [-0.012, 4.14, -7.261], [-6.24, 12.466, -5.914], [-10.352, 12.466, -5.908], [-2.08, 8.313, -5.904], [-6.217, 8.321, -5.921], [2.072, 4.15, -5.912], [-2.074, 4.156, -5.905], [-6.233, 10.389, -4.298], [-6.233, 14.545, -4.298], [-2.078, 6.233, -4.298], [-6.233, 6.233, -4.298], [2.078, 2.078, -4.298], [2.078, 6.233, -4.298], [-4.156, 10.389, -2.695], [-8.311, 10.389, -2.695], [0.0, 6.233, -2.695], [-4.156, 6.233, -2.695], [-8.311, 14.545, -2.695], [0.0, 2.078, -2.695], [-4.156, 12.467, -1.348], [-8.311, 12.467, -1.348], [0.0, 8.311, -1.348], [-4.156, 8.311, -1.348], [0.0, 0.0, -1.348], [0.0, 4.156, -1.348], [-6.233, 12.467, 0.0], [-10.389, 12.467, 0.0], [-2.078, 8.311, 0.0], [-6.233, 8.311, 0.0], [2.078, 4.156, 0.0], [-2.078, 4.156, 0.0], [-6.233, 10.389, 1.603], [-6.233, 14.545, 1.603], [-2.078, 6.233, 1.603], [-6.233, 6.233, 1.603], [2.078, 2.078, 1.603], [2.078, 6.233, 1.603], [-4.156, 10.389, 3.206], [-8.311, 10.389, 3.206], [0.0, 6.233, 3.206], [-4.156, 6.233, 3.206], [-8.311, 14.545, 3.206], [0.0, 2.078, 3.206], [-4.156, 12.467, 4.554], [-8.311, 12.467, 4.554], [0.0, 8.311, 4.554], [-4.156, 8.311, 4.554], [0.0, 0.0, 4.554], [0.0, 4.156, 4.554], [-6.234, 12.468, 5.9], [-10.392, 12.48, 5.903], [-2.076, 8.284, 5.904], [-6.232, 8.299, 5.895], [2.077, 4.154, 5.908], [-2.077, 4.142, 5.908], [-6.199, 10.38, 7.491], [-2.101, 10.371, 7.488], [-6.276, 14.556, 7.497], [2.048, 6.225, 7.527], [-10.373, 14.552, 7.526], [-2.049, 6.21, 7.526], [-8.311, 10.392, 9.031], [-4.169, 6.197, 9.072], [-0.006, 2.08, 9.107], [-4.143, 10.362, 9.139], [-8.314, 14.567, 9.169], [0.003, 6.204, 9.188], [-8.308, 12.413, 10.428], [-8.319, 8.358, 10.401], [-4.166, 8.228, 10.448], [-4.174, 4.179, 10.485], [-0.004, 0.065, 10.513], [-0.012, 4.087, 10.53], [-6.222, 12.449, 11.764], [-6.262, 8.316, 11.764], [-10.343, 12.474, 11.828], [-2.123, 4.167, 11.86], [-2.105, 8.215, 11.857], [2.078, 4.137, 11.907], [-9.428, 14.538, 13.284], [-2.626, 10.359, 13.267], [-5.603, 10.387, 13.301], [-6.436, 14.506, 13.406], [1.31, 6.216, 13.371], [-1.7, 6.197, 13.581], [-7.924, 10.183, 15.237], [-4.537, 7.057, 15.111], [-0.999, 3.519, 15.361], [-10.826, 13.237, 15.668], [-0.356, 7.882, 16.143], [-2.383, 5.778, 16.383], [2.42, 4.466, 16.459], [-3.795, 10.772, 16.29], [-6.991, 13.837, 16.468], [-8.902, 11.888, 17.227], [-5.763, 8.786, 17.04], [0.486, 2.545, 17.503], [-8.685, 8.965, 17.702], [-5.491, 5.913, 17.617], [-2.428, 2.763, 17.772], [-7.747, 16.151, 17.971], [-3.298, 7.864, 18.225], [-0.494, 5.063, 18.408], [-6.481, 11.064, 18.529], [-9.641, 14.176, 18.74], [-0.824, 1.367, 19.704], [-3.884, 4.507, 19.521], [-6.851, 7.603, 19.486], [-9.976, 10.676, 19.636], [1.24, 3.38, 21.491], [-1.779, 6.512, 21.384], [-4.86, 9.571, 21.33], [-7.973, 12.716, 21.454], [-2.224, 2.979, 22.517], [-5.283, 6.034, 22.398], [-8.394, 9.149, 22.36], [-11.564, 12.339, 22.457], [-0.04, 5.213, 23.288], [-3.092, 8.281, 23.222], [-6.171, 11.348, 23.197], [-9.342, 14.54, 23.221], [0.127, 2.19, 23.902], [-2.965, 5.345, 23.838], [-6.003, 8.422, 23.728], [-9.193, 11.501, 23.744], [2.282, 4.366, 24.707], [-0.822, 7.528, 24.768], [-3.83, 10.653, 24.635], [-6.998, 13.688, 24.647], [-1.198, 4.044, 25.625], [-4.276, 7.141, 25.594], [-7.41, 10.147, 25.464], [-10.44, 13.323, 25.538], [1.525, 6.132, 28.298], [-1.436, 9.441, 28.29], [-4.384, 13.013, 28.612], [-8.008, 15.615, 27.924]]}, "structure_relaxed_in_r2scan": {"lattice_angstrom": [[4.156, 4.156, 0.0], [-12.467, 12.467, 0.0], [7.892, -4.188, 42.886]], "species": ["Bi", "Bi", "Bi", "Bi", "Pd", "Pd", "Pd", "Pd", "Pd", "Pd", "Bi", "Bi", "Pd", "Pd", "Bi", "Bi", "Bi", "In", "In", "In", "In", "In", "Pd", "In", "As", "As", "As", "As", "As", "As", "Al", "Al", "Al", "Al", "Al", "Al", "As", "As", "As", "As", "As", "As", "In", "In", "In", "In", "In", "In", "As", "As", "As", "As", "As", "As", "Al", "Al", "Al", "Al", "Al", "Al", "As", "As", "As", "As", "As", "As", "In", "In", "In", "In", "In", "In", "As", "As", "As", "As", "As", "As", "Al", "Al", "Al", "Al", "Al", "Al", "As", "As", "As", "As", "As", "As", "In", "In", "In", "In", "In", "In", "As", "As", "As", "As", "As", "As", "Al", "Al", "Al", "Al", "Al", "Al", "As", "As", "As", "As", "As", "As", "In", "In", "In", "In", "In", "In", "Bi", "Bi", "Bi", "Bi", "Bi", "Pd", "Bi", "Bi", "Bi", "Pd", "Pd", "Pd", "Pd", "Pd", "Pd", "Pd", "Bi", "Bi", "Bi", "Bi", "Bi", "Bi", "Bi", "Bi", "Bi", "Bi", "Bi", "Bi", "Bi", "Bi", "Bi", "Bi", "Pd", "Pd", "Pd", "Pd", "Pd", "Pd", "Pd", "Pd", "Bi", "Bi", "Bi", "Bi", "Bi", "Bi", "Bi", "Bi", "Bi", "Bi", "Bi", "Bi"], "cartesian_positions_angstrom": [[-0.441, 1.625, -15.222], [-6.648, 7.229, -14.914], [-3.127, 4.239, -14.747], [-9.827, 10.577, -14.641], [1.076, 2.41, -13.011], [-5.074, 6.026, -12.927], [-1.973, 2.208, -12.888], [-2.058, 6.008, -12.758], [-7.348, 13.636, -12.71], [-8.012, 10.838, -12.387], [3.618, 3.814, -12.627], [-4.926, 12.251, -12.426], [-6.146, 8.638, -12.349], [-10.267, 12.355, -12.312], [-3.24, 8.599, -12.093], [0.27, 8.045, -11.684], [-0.381, 4.106, -11.393], [-10.438, 14.168, -10.387], [-6.197, 14.652, -10.357], [-6.174, 6.901, -10.342], [-6.295, 10.26, -10.228], [2.075, 5.737, -10.187], [-8.062, 12.492, -10.174], [-2.195, 6.414, -10.073], [-8.377, 14.621, -8.681], [-4.109, 10.406, -8.704], [0.022, 2.014, -8.604], [-8.383, 10.339, -8.541], [-0.008, 6.263, -8.533], [-4.284, 6.264, -8.542], [-4.171, 12.392, -7.228], [-8.307, 12.499, -7.325], [-0.024, 8.334, -7.198], [-4.146, 8.373, -7.257], [0.016, 0.0, -7.2], [-0.028, 4.136, -7.252], [-6.257, 12.466, -5.914], [-10.364, 12.466, -5.906], [-2.098, 8.316, -5.883], [-6.23, 8.322, -5.907], [2.062, 4.144, -5.91], [-2.086, 4.156, -5.897], [-6.233, 10.389, -4.298], [-6.233, 14.545, -4.298], [-2.078, 6.233, -4.298], [-6.233, 6.233, -4.298], [2.078, 2.078, -4.298], [2.078, 6.233, -4.298], [-4.156, 10.389, -2.695], [-8.311, 10.389, -2.695], [0.0, 6.233, -2.695], [-4.156, 6.233, -2.695], [-8.311, 14.545, -2.695], [0.0, 2.078, -2.695], [-4.156, 12.467, -1.348], [-8.311, 12.467, -1.348], [0.0, 8.311, -1.348], [-4.156, 8.311, -1.348], [0.0, 0.0, -1.348], [0.0, 4.156, -1.348], [-6.233, 12.467, 0.0], [-10.389, 12.467, 0.0], [-2.078, 8.311, 0.0], [-6.233, 8.311, 0.0], [2.078, 4.156, 0.0], [-2.078, 4.156, 0.0], [-6.233, 10.389, 1.603], [-6.233, 14.545, 1.603], [-2.078, 6.233, 1.603], [-6.233, 6.233, 1.603], [2.078, 2.078, 1.603], [2.078, 6.233, 1.603], [-4.156, 10.389, 3.206], [-8.311, 10.389, 3.206], [0.0, 6.233, 3.206], [-4.156, 6.233, 3.206], [-8.311, 14.545, 3.206], [0.0, 2.078, 3.206], [-4.156, 12.467, 4.554], [-8.311, 12.467, 4.554], [0.0, 8.311, 4.554], [-4.156, 8.311, 4.554], [0.0, 0.0, 4.554], [0.0, 4.156, 4.554], [-6.235, 12.47, 5.897], [-10.392, 12.486, 5.898], [-2.079, 8.281, 5.902], [-6.234, 8.3, 5.889], [2.075, 4.159, 5.906], [-2.08, 4.142, 5.905], [-6.204, 10.379, 7.485], [-2.114, 10.37, 7.482], [-6.278, 14.56, 7.489], [2.033, 6.229, 7.527], [-10.378, 14.556, 7.522], [-2.065, 6.205, 7.527], [-8.317, 10.388, 9.016], [-4.192, 6.194, 9.061], [-0.017, 2.085, 9.088], [-4.156, 10.351, 9.128], [-8.315, 14.572, 9.151], [-0.017, 6.202, 9.18], [-8.319, 12.413, 10.406], [-8.331, 8.354, 10.388], [-4.192, 8.218, 10.45], [-4.214, 4.18, 10.478], [-0.009, 0.073, 10.494], [-0.032, 4.082, 10.524], [-6.232, 12.445, 11.736], [-6.284, 8.308, 11.762], [-10.348, 12.502, 11.792], [-2.158, 4.155, 11.832], [-2.146, 8.199, 11.856], [2.068, 4.14, 11.892], [-9.406, 14.548, 13.27], [-2.614, 10.351, 13.289], [-5.625, 10.382, 13.306], [-6.421, 14.522, 13.359], [1.302, 6.216, 13.37], [-1.694, 6.155, 13.569], [-8.018, 10.327, 15.198], [-4.558, 7.072, 15.165], [-1.068, 3.509, 15.384], [-10.851, 13.237, 15.635], [-0.354, 7.878, 16.176], [-2.411, 5.801, 16.468], [2.411, 4.442, 16.473], [-3.734, 10.784, 16.317], [-7.016, 13.764, 16.456], [-8.978, 11.917, 17.259], [-5.724, 8.792, 17.132], [0.454, 2.498, 17.483], [-8.637, 9.032, 17.666], [-5.394, 5.95, 17.695], [-2.39, 2.778, 17.812], [-7.72, 16.133, 17.949], [-3.198, 7.994, 18.334], [-0.443, 5.113, 18.447], [-6.454, 11.148, 18.522], [-9.63, 14.227, 18.742], [-0.807, 1.351, 19.74], [-3.822, 4.497, 19.554], [-6.871, 7.63, 19.534], [-9.911, 10.68, 19.658], [1.234, 3.358, 21.433], [-1.698, 6.511, 21.369], [-4.826, 9.563, 21.262], [-7.933, 12.727, 21.397], [-2.205, 2.93, 22.547], [-5.255, 6.011, 22.407], [-8.408, 9.1, 22.319], [-11.592, 12.319, 22.436], [-0.026, 5.142, 23.316], [-3.067, 8.258, 23.197], [-6.215, 11.307, 23.157], [-9.359, 14.511, 23.2], [0.205, 2.193, 23.912], [-2.918, 5.361, 23.844], [-5.953, 8.437, 23.68], [-9.158, 11.532, 23.696], [2.336, 4.377, 24.72], [-0.749, 7.524, 24.712], [-3.817, 10.69, 24.542], [-6.976, 13.687, 24.604], [-1.189, 3.993, 25.646], [-4.241, 7.199, 25.573], [-7.456, 10.063, 25.416], [-10.359, 13.28, 25.548], [1.4, 6.197, 28.269], [-1.506, 9.584, 28.202], [-4.422, 13.113, 28.525], [-7.99, 15.687, 27.961]]}}, {"contact_face": "(001)", "contact_strains_percent": [-3.1, -3.4], "area_angstrom2": 103.6, "formula": "Al24As49Bi45In29Pd25", "electron_barrier_eV": 0.57, "hole_barrier_eV": 0.79, "interface_energy_J_per_m2": 0.7, "rough_electron_barriers_at_the_semiconductors_upper_and_lower_faces_from_the_field_in_its_middle_eV": [0.63, 0.52], "k_mesh": [4, 2, 1], "largest_force_eV_per_angstrom": 0.07, "relaxation_settled": true, "thickest_mixed_layer_angstrom": 2.3, "contact_atoms": 70, "contact_atoms_over_3.6_angstrom_from_the_semiconductors": 48, "structure_from_the_learned_potential": {"lattice_angstrom": [[8.311, 0.0, 0.0], [0.0, 12.467, 0.0], [0.138, 4.922, 42.623]], "species": ["Bi", "Bi", "Bi", "Bi", "Pd", "Pd", "Pd", "Pd", "Bi", "Pd", "Pd", "Pd", "Pd", "Bi", "Bi", "Bi", "Bi", "As", "Bi", "In", "Bi", "In", "In", "In", "In", "As", "As", "As", "As", "As", "As", "Al", "Al", "Al", "Al", "Al", "Al", "As", "As", "As", "As", "As", "As", "In", "In", "In", "In", "In", "In", "As", "As", "As", "As", "As", "As", "Al", "Al", "Al", "Al", "Al", "Al", "As", "As", "As", "As", "As", "As", "In", "In", "In", "In", "In", "In", "As", "As", "As", "As", "As", "As", "Al", "Al", "Al", "Al", "Al", "Al", "As", "As", "As", "As", "As", "As", "In", "In", "In", "In", "In", "In", "As", "As", "As", "As", "As", "As", "Al", "Al", "Al", "Al", "Al", "Al", "As", "As", "As", "As", "As", "As", "In", "In", "In", "In", "In", "Bi", "Bi", "Bi", "Bi", "Bi", "Bi", "In", "Pd", "Pd", "Pd", "Pd", "Pd", "Pd", "Pd", "Pd", "Pd", "Bi", "Bi", "Bi", "Bi", "Bi", "Bi", "Bi", "Bi", "Bi", "Bi", "Bi", "Bi", "Bi", "Bi", "Bi", "Bi", "Pd", "Pd", "Pd", "Pd", "Pd", "Pd", "Pd", "Pd", "Bi", "Bi", "Bi", "Bi", "Bi", "Bi", "Bi", "Bi", "Bi", "Bi", "Bi", "Bi"], "cartesian_positions_angstrom": [[2.578, 7.672, -16.85], [5.636, 12.027, -15.296], [1.92, 11.928, -15.02], [7.986, 5.805, -15.129], [7.827, 10.397, -15.041], [3.871, 9.785, -15.185], [1.718, 3.895, -14.984], [6.025, 3.798, -14.683], [3.899, 5.62, -14.586], [1.531, 6.026, -12.975], [6.187, 6.175, -12.984], [0.83, 10.745, -12.517], [5.76, 10.6, -12.882], [7.391, 0.384, -12.647], [3.222, -0.361, -12.181], [4.28, 8.273, -12.657], [7.384, 8.498, -11.825], [6.584, 3.781, -12.125], [1.023, 3.431, -12.393], [6.281, 5.913, -10.292], [2.032, 6.917, -10.378], [6.262, 1.79, -10.163], [1.999, 10.033, -10.154], [2.106, 1.683, -10.224], [6.191, 10.946, -10.22], [4.176, 6.256, -8.705], [4.159, 2.098, -8.622], [8.233, 10.422, -8.57], [8.304, 6.219, -8.603], [4.131, 10.431, -8.627], [0.049, 2.028, -8.584], [0.002, -0.005, -7.194], [8.381, 4.131, -7.265], [8.252, 8.323, -7.25], [4.133, 0.019, -7.239], [4.167, 4.188, -7.29], [4.181, 8.337, -7.29], [6.213, -0.0, -5.896], [6.263, 4.165, -5.947], [6.207, 8.304, -5.892], [2.079, 0.001, -5.88], [2.121, 4.157, -5.905], [2.074, 8.309, -5.95], [6.233, 10.389, -4.298], [6.233, 2.078, -4.298], [6.233, 6.233, -4.298], [2.078, 10.389, -4.298], [2.078, 2.078, -4.298], [2.078, 6.233, -4.298], [0.0, 10.389, -2.695], [0.0, 2.078, -2.695], [0.0, 6.233, -2.695], [4.156, 10.389, -2.695], [4.156, 2.078, -2.695], [4.156, 6.233, -2.695], [0.0, 0.0, -1.348], [8.311, 4.156, -1.348], [8.311, 8.311, -1.348], [4.156, 0.0, -1.348], [4.156, 4.156, -1.348], [4.156, 8.311, -1.348], [6.233, 0.0, 0.0], [6.233, 4.156, 0.0], [6.233, 8.311, 0.0], [2.078, 0.0, 0.0], [2.078, 4.156, 0.0], [2.078, 8.311, 0.0], [6.233, 10.389, 1.603], [6.233, 2.078, 1.603], [6.233, 6.233, 1.603], [2.078, 10.389, 1.603], [2.078, 2.078, 1.603], [2.078, 6.233, 1.603], [0.0, 10.389, 3.206], [0.0, 2.078, 3.206], [0.0, 6.233, 3.206], [4.156, 10.389, 3.206], [4.156, 2.078, 3.206], [4.156, 6.233, 3.206], [0.0, 0.0, 4.554], [8.311, 4.156, 4.554], [8.311, 8.311, 4.554], [4.156, 0.0, 4.554], [4.156, 4.156, 4.554], [4.156, 8.311, 4.554], [6.236, -0.001, 5.905], [6.24, 4.154, 5.905], [6.238, 8.3, 5.908], [2.075, 0.001, 5.904], [2.071, 4.151, 5.904], [2.072, 8.296, 5.906], [2.07, 10.382, 7.49], [2.054, 6.22, 7.514], [6.23, 10.384, 7.499], [6.25, 6.224, 7.516], [2.067, 2.078, 7.507], [6.237, 2.078, 7.507], [-0.0, 10.387, 9.119], [4.152, 6.207, 9.095], [4.153, 2.097, 9.102], [4.147, 10.377, 9.094], [8.309, 2.063, 9.14], [-0.002, 6.216, 9.174], [4.13, 8.281, 10.41], [8.299, 4.117, 10.522], [0.026, 8.33, 10.485], [4.151, 4.16, 10.473], [4.13, 0.006, 10.403], [0.024, 12.45, 10.489], [6.202, 8.292, 11.783], [6.202, 4.089, 11.874], [2.086, 4.102, 11.874], [2.113, 8.339, 11.836], [6.201, 12.472, 11.774], [2.11, 12.472, 11.824], [2.086, 6.241, 13.419], [6.167, 6.222, 13.453], [5.758, 1.984, 13.518], [2.706, 10.425, 13.402], [2.446, 2.021, 13.521], [5.879, 10.385, 13.541], [4.16, 4.44, 15.513], [0.093, 8.355, 15.553], [4.029, 8.276, 15.731], [8.253, 4.412, 15.393], [-0.021, 12.628, 15.454], [3.977, 12.912, 15.816], [2.024, 6.408, 16.035], [6.248, 6.484, 16.067], [6.353, 2.278, 16.1], [2.109, 10.596, 15.961], [1.776, 2.204, 16.11], [6.172, 12.404, 17.626], [2.081, 12.48, 18.006], [4.116, 6.221, 17.955], [8.305, 6.199, 17.933], [6.213, 4.313, 18.118], [6.23, 7.867, 18.83], [8.24, 1.653, 18.578], [2.031, 7.869, 18.892], [4.186, 1.641, 18.904], [2.052, 4.27, 18.07], [4.131, 10.476, 18.071], [8.296, 10.521, 17.965], [6.266, 12.131, 20.544], [8.283, 5.901, 20.803], [2.118, 12.122, 20.854], [4.121, 5.9, 20.809], [6.274, 3.242, 21.61], [8.253, 9.365, 21.711], [2.073, 3.236, 21.458], [4.123, 9.3, 21.601], [6.2, 7.48, 21.79], [8.28, 1.305, 21.52], [2.032, 7.498, 21.823], [4.233, 1.279, 21.746], [6.326, 1.414, 23.758], [8.234, 7.535, 23.945], [1.968, 1.397, 23.501], [4.125, 7.534, 23.963], [6.207, 5.591, 23.91], [8.296, 11.905, 23.758], [2.027, 5.628, 23.916], [4.696, 11.634, 23.66], [6.181, 9.078, 25.093], [8.351, 2.984, 24.818], [2.003, 9.147, 24.815], [4.088, 2.887, 24.59], [6.305, 0.907, 26.585], [8.223, 7.041, 26.823], [1.522, 1.036, 28.498], [4.005, 7.236, 26.835]]}, "structure_relaxed_in_r2scan": {"lattice_angstrom": [[8.311, 0.0, 0.0], [0.0, 12.467, 0.0], [0.115, 4.879, 42.621]], "species": ["Bi", "Bi", "Bi", "Bi", "Pd", "Pd", "Pd", "Pd", "Bi", "Pd", "Pd", "Pd", "Pd", "Bi", "Bi", "Bi", "Bi", "As", "Bi", "In", "Bi", "In", "In", "In", "In", "As", "As", "As", "As", "As", "As", "Al", "Al", "Al", "Al", "Al", "Al", "As", "As", "As", "As", "As", "As", "In", "In", "In", "In", "In", "In", "As", "As", "As", "As", "As", "As", "Al", "Al", "Al", "Al", "Al", "Al", "As", "As", "As", "As", "As", "As", "In", "In", "In", "In", "In", "In", "As", "As", "As", "As", "As", "As", "Al", "Al", "Al", "Al", "Al", "Al", "As", "As", "As", "As", "As", "As", "In", "In", "In", "In", "In", "In", "As", "As", "As", "As", "As", "As", "Al", "Al", "Al", "Al", "Al", "Al", "As", "As", "As", "As", "As", "As", "In", "In", "In", "In", "In", "Bi", "Bi", "Bi", "Bi", "Bi", "Bi", "In", "Pd", "Pd", "Pd", "Pd", "Pd", "Pd", "Pd", "Pd", "Pd", "Bi", "Bi", "Bi", "Bi", "Bi", "Bi", "Bi", "Bi", "Bi", "Bi", "Bi", "Bi", "Bi", "Bi", "Bi", "Bi", "Pd", "Pd", "Pd", "Pd", "Pd", "Pd", "Pd", "Pd", "Bi", "Bi", "Bi", "Bi", "Bi", "Bi", "Bi", "Bi", "Bi", "Bi", "Bi", "Bi"], "cartesian_positions_angstrom": [[2.567, 7.708, -16.759], [5.649, 12.013, -15.29], [1.939, 11.972, -14.964], [8.043, 5.814, -15.15], [7.843, 10.396, -15.019], [3.927, 9.79, -15.184], [1.779, 3.914, -14.996], [6.081, 3.807, -14.706], [3.972, 5.629, -14.656], [1.616, 6.066, -13.015], [6.202, 6.171, -12.984], [0.779, 10.775, -12.464], [5.768, 10.569, -12.879], [7.362, 0.412, -12.643], [3.214, -0.352, -12.156], [4.275, 8.246, -12.657], [7.389, 8.439, -11.841], [6.583, 3.795, -12.15], [1.039, 3.467, -12.407], [6.246, 5.913, -10.296], [2.01, 6.878, -10.381], [6.268, 1.872, -10.194], [1.993, 10.004, -10.174], [2.099, 1.72, -10.245], [6.202, 10.883, -10.24], [4.15, 6.233, -8.686], [4.161, 2.082, -8.625], [8.238, 10.418, -8.557], [8.284, 6.2, -8.599], [4.13, 10.415, -8.628], [0.048, 2.024, -8.578], [-0.005, -0.008, -7.195], [8.362, 4.119, -7.261], [8.243, 8.31, -7.257], [4.129, 0.003, -7.249], [4.155, 4.164, -7.281], [4.179, 8.322, -7.29], [6.206, -0.0, -5.888], [6.25, 4.162, -5.932], [6.204, 8.305, -5.879], [2.078, 0.004, -5.875], [2.106, 4.154, -5.896], [2.066, 8.309, -5.945], [6.233, 10.389, -4.298], [6.233, 2.078, -4.298], [6.233, 6.233, -4.298], [2.078, 10.389, -4.298], [2.078, 2.078, -4.298], [2.078, 6.233, -4.298], [0.0, 10.389, -2.695], [0.0, 2.078, -2.695], [0.0, 6.233, -2.695], [4.156, 10.389, -2.695], [4.156, 2.078, -2.695], [4.156, 6.233, -2.695], [0.0, 0.0, -1.348], [8.311, 4.156, -1.348], [8.311, 8.311, -1.348], [4.156, 0.0, -1.348], [4.156, 4.156, -1.348], [4.156, 8.311, -1.348], [6.233, 0.0, 0.0], [6.233, 4.156, 0.0], [6.233, 8.311, 0.0], [2.078, 0.0, 0.0], [2.078, 4.156, 0.0], [2.078, 8.311, 0.0], [6.233, 10.389, 1.603], [6.233, 2.078, 1.603], [6.233, 6.233, 1.603], [2.078, 10.389, 1.603], [2.078, 2.078, 1.603], [2.078, 6.233, 1.603], [0.0, 10.389, 3.206], [0.0, 2.078, 3.206], [0.0, 6.233, 3.206], [4.156, 10.389, 3.206], [4.156, 2.078, 3.206], [4.156, 6.233, 3.206], [0.0, 0.0, 4.554], [8.311, 4.156, 4.554], [8.311, 8.311, 4.554], [4.156, 0.0, 4.554], [4.156, 4.156, 4.554], [4.156, 8.311, 4.554], [6.235, -0.002, 5.906], [6.239, 4.157, 5.906], [6.237, 8.308, 5.908], [2.076, -0.0, 5.903], [2.072, 4.155, 5.903], [2.074, 8.304, 5.906], [2.079, 10.386, 7.504], [2.056, 6.227, 7.514], [6.237, 10.387, 7.513], [6.25, 6.231, 7.518], [2.069, 2.079, 7.507], [6.24, 2.078, 7.508], [0.008, 10.394, 9.12], [4.151, 6.22, 9.086], [4.154, 2.09, 9.086], [4.154, 10.382, 9.102], [8.311, 2.065, 9.123], [-0.001, 6.236, 9.157], [4.131, 8.287, 10.43], [8.299, 4.131, 10.494], [0.042, 8.337, 10.494], [4.14, 4.16, 10.452], [4.138, 0.012, 10.428], [0.038, 12.46, 10.495], [6.218, 8.302, 11.785], [6.202, 4.106, 11.827], [2.075, 4.119, 11.842], [2.117, 8.362, 11.853], [6.224, 12.497, 11.775], [2.112, 12.485, 11.836], [2.133, 6.245, 13.428], [6.15, 6.216, 13.441], [5.761, 2.031, 13.521], [2.754, 10.449, 13.431], [2.524, 2.054, 13.51], [5.88, 10.41, 13.523], [4.147, 4.371, 15.524], [0.085, 8.297, 15.597], [4.033, 8.216, 15.73], [8.259, 4.421, 15.4], [0.07, 12.635, 15.548], [3.997, 12.833, 15.809], [2.029, 6.365, 16.058], [6.242, 6.459, 16.056], [6.372, 2.284, 16.098], [2.079, 10.488, 15.98], [1.885, 2.251, 16.119], [6.174, 12.41, 17.64], [2.067, 12.471, 17.955], [4.13, 6.236, 17.943], [8.287, 6.194, 17.92], [6.2, 4.31, 18.156], [6.227, 7.879, 18.889], [8.245, 1.676, 18.635], [2.033, 7.867, 18.913], [4.163, 1.656, 18.894], [2.059, 4.287, 18.159], [4.148, 10.447, 18.077], [8.282, 10.492, 18.013], [6.277, 12.14, 20.523], [8.28, 5.942, 20.799], [2.101, 12.155, 20.776], [4.119, 5.936, 20.813], [6.26, 3.276, 21.554], [8.266, 9.432, 21.695], [2.052, 3.259, 21.498], [4.104, 9.366, 21.521], [6.193, 7.539, 21.841], [8.27, 1.312, 21.581], [2.042, 7.551, 21.882], [4.219, 1.317, 21.715], [6.318, 1.393, 23.696], [8.237, 7.495, 23.907], [1.971, 1.355, 23.543], [4.142, 7.495, 23.94], [6.225, 5.516, 23.915], [8.284, 11.852, 23.806], [2.047, 5.559, 23.912], [4.557, 11.697, 23.599], [6.175, 9.08, 25.006], [8.331, 2.961, 24.822], [2.014, 9.119, 24.775], [4.093, 2.879, 24.609], [6.327, 0.878, 26.505], [8.257, 7.055, 26.747], [1.522, 1.058, 28.56], [4.023, 7.192, 26.803]]}}, {"contact_face": "(001)", "contact_strains_percent": [2.1, 1.8], "area_angstrom2": 86.3, "formula": "Al20As41Bi35In24Pd19", "electron_barrier_eV": 0.62, "hole_barrier_eV": 0.74, "interface_energy_J_per_m2": 0.92, "rough_electron_barriers_at_the_semiconductors_upper_and_lower_faces_from_the_field_in_its_middle_eV": [0.67, 0.57], "depth_of_the_deepest_atom_whose_bonding_differs_from_the_bulks_angstrom": 5.8, "k_mesh": [4, 4, 1], "largest_force_eV_per_angstrom": 0.078, "relaxation_settled": true, "thickest_mixed_layer_angstrom": 2.2, "contact_atoms": 54, "contact_atoms_over_3.6_angstrom_from_the_semiconductors": 33, "structure_from_the_learned_potential": {"lattice_angstrom": [[4.156, 8.311, 0.0], [-8.311, 4.156, 0.0], [4.729, 2.893, 41.667]], "species": ["Bi", "Bi", "Pd", "Bi", "Pd", "Pd", "Bi", "Pd", "Pd", "Bi", "Bi", "Bi", "Bi", "Pd", "Bi", "In", "In", "As", "As", "As", "As", "As", "In", "Pd", "Al", "Al", "Al", "Al", "Al", "As", "As", "As", "As", "As", "As", "In", "In", "In", "In", "In", "As", "As", "As", "As", "As", "Al", "Al", "Al", "Al", "Al", "As", "As", "As", "As", "As", "In", "In", "In", "In", "In", "As", "As", "As", "As", "As", "Al", "Al", "Al", "Al", "Al", "As", "As", "As", "As", "As", "In", "In", "In", "In", "In", "As", "As", "As", "As", "As", "Al", "Al", "Al", "Al", "Al", "As", "As", "As", "As", "As", "In", "In", "In", "In", "In", "In", "Bi", "Bi", "Bi", "Bi", "Bi", "Pd", "Pd", "Pd", "Pd", "Pd", "Pd", "Bi", "Bi", "Bi", "Bi", "Bi", "Bi", "Bi", "Bi", "Bi", "Bi", "Bi", "Bi", "Pd", "Pd", "Pd", "Pd", "Pd", "Pd", "Bi", "Bi", "Bi", "Bi", "Bi", "Bi", "Bi", "Bi", "Bi"], "cartesian_positions_angstrom": [[1.658, 7.673, -16.948], [-6.573, 6.542, -15.034], [1.756, 10.501, -14.822], [-2.112, 7.772, -15.033], [-4.735, 8.54, -14.38], [-1.209, 10.432, -14.482], [-0.499, 1.05, -13.062], [-6.094, 5.007, -12.676], [-2.639, 9.013, -12.394], [0.293, 8.914, -12.686], [-1.025, 4.271, -12.313], [-5.264, 9.37, -11.496], [-3.641, 6.326, -12.656], [-3.72, 3.394, -12.41], [-1.938, 11.157, -10.888], [-6.257, 6.571, -10.454], [-2.203, 2.256, -10.393], [-0.053, 6.434, -10.632], [-4.935, 10.366, -8.724], [0.055, 10.404, -8.551], [-4.224, 6.246, -8.679], [-0.048, 2.081, -8.785], [-2.327, 7.681, -9.996], [-2.407, 9.874, -8.374], [-4.131, 4.208, -7.261], [-4.265, 8.307, -7.325], [-0.06, -0.028, -7.414], [0.035, 4.048, -7.256], [0.064, 8.34, -7.184], [0.629, 6.203, -8.373], [-6.277, 4.137, -5.992], [-6.243, 8.281, -5.852], [2.139, 8.336, -5.866], [-2.052, 4.17, -5.924], [-2.109, 8.335, -5.954], [-2.078, 10.389, -4.298], [-6.233, 6.233, -4.298], [2.078, 6.233, -4.298], [-2.078, 2.078, -4.298], [-2.078, 6.233, -4.298], [-4.156, 2.078, -2.695], [-4.156, 6.233, -2.695], [-4.156, 10.389, -2.695], [0.0, 2.078, -2.695], [0.0, 6.233, -2.695], [-4.156, 4.156, -1.348], [-4.156, 8.311, -1.348], [0.0, 0.0, -1.348], [0.0, 4.156, -1.348], [0.0, 8.311, -1.348], [-6.233, 4.156, 0.0], [-6.233, 8.311, 0.0], [2.078, 8.311, 0.0], [-2.078, 4.156, 0.0], [-2.078, 8.311, 0.0], [-2.078, 10.389, 1.603], [-6.233, 6.233, 1.603], [2.078, 6.233, 1.603], [-2.078, 2.078, 1.603], [-2.078, 6.233, 1.603], [-4.156, 2.078, 3.206], [-4.156, 6.233, 3.206], [-4.156, 10.389, 3.206], [0.0, 2.078, 3.206], [0.0, 6.233, 3.206], [-4.156, 4.156, 4.554], [-4.156, 8.311, 4.554], [0.0, 0.0, 4.554], [0.0, 4.156, 4.554], [0.0, 8.311, 4.554], [-6.237, 4.151, 5.904], [-6.231, 8.316, 5.908], [2.073, 8.296, 5.919], [-2.08, 4.146, 5.892], [-2.074, 8.309, 5.912], [-6.228, 6.233, 7.498], [-2.097, 2.077, 7.499], [-2.079, 6.216, 7.493], [-2.077, 10.391, 7.514], [2.063, 6.221, 7.536], [-0.006, 2.124, 9.088], [-4.147, 6.187, 9.111], [-4.148, 10.359, 9.124], [-4.153, 2.101, 9.142], [-0.037, 6.196, 9.142], [0.036, 0.038, 10.375], [-4.164, 8.243, 10.451], [-0.048, 8.307, 10.427], [-4.103, 4.163, 10.535], [-0.038, 4.134, 10.538], [2.09, 8.286, 11.657], [-6.238, 4.171, 11.803], [-2.104, 8.288, 11.822], [-6.233, 8.26, 11.839], [-2.073, 4.107, 12.022], [-2.716, 10.417, 13.326], [2.576, 6.286, 13.291], [-1.832, 6.306, 13.564], [-6.364, 6.194, 13.48], [-2.234, 1.804, 13.481], [-3.544, 11.972, 15.949], [0.814, 6.466, 15.722], [-3.55, 4.881, 15.937], [-0.488, 9.871, 15.442], [-0.299, 2.963, 15.511], [-4.439, 8.194, 15.494], [2.234, 8.955, 16.063], [-6.107, 5.928, 16.108], [-1.852, 7.326, 16.03], [0.038, 8.424, 17.937], [0.081, 1.538, 18.05], [-4.065, 6.844, 18.042], [-1.457, 6.062, 18.754], [2.685, 7.509, 18.678], [-5.662, 4.578, 18.773], [-2.711, 9.414, 18.033], [-2.578, 2.552, 18.206], [-6.623, 8.11, 18.017], [0.165, 1.585, 20.923], [-4.234, 7.058, 20.873], [0.028, 8.524, 20.79], [-3.01, 10.591, 21.466], [-2.942, 3.703, 21.522], [0.955, 5.114, 21.1], [-1.616, 6.241, 21.584], [2.644, 7.493, 21.538], [-5.589, 4.728, 21.618], [-3.539, 12.595, 23.474], [-3.559, 5.708, 23.706], [0.386, 7.203, 23.408], [-2.251, 8.234, 23.68], [2.122, 9.451, 23.562], [-5.754, 9.573, 23.734], [-0.864, 4.8, 24.219], [-4.253, 11.419, 25.924], [-0.887, 11.644, 24.088], [-2.178, 13.214, 27.544], [-3.228, 5.665, 26.577], [0.639, 7.22, 26.26]]}, "structure_relaxed_in_r2scan": {"lattice_angstrom": [[4.156, 8.311, 0.0], [-8.311, 4.156, 0.0], [4.657, 2.976, 41.818]], "species": ["Bi", "Bi", "Pd", "Bi", "Pd", "Pd", "Bi", "Pd", "Pd", "Bi", "Bi", "Bi", "Bi", "Pd", "Bi", "In", "In", "As", "As", "As", "As", "As", "In", "Pd", "Al", "Al", "Al", "Al", "Al", "As", "As", "As", "As", "As", "As", "In", "In", "In", "In", "In", "As", "As", "As", "As", "As", "Al", "Al", "Al", "Al", "Al", "As", "As", "As", "As", "As", "In", "In", "In", "In", "In", "As", "As", "As", "As", "As", "Al", "Al", "Al", "Al", "Al", "As", "As", "As", "As", "As", "In", "In", "In", "In", "In", "As", "As", "As", "As", "As", "Al", "Al", "Al", "Al", "Al", "As", "As", "As", "As", "As", "In", "In", "In", "In", "In", "In", "Bi", "Bi", "Bi", "Bi", "Bi", "Pd", "Pd", "Pd", "Pd", "Pd", "Pd", "Bi", "Bi", "Bi", "Bi", "Bi", "Bi", "Bi", "Bi", "Bi", "Bi", "Bi", "Bi", "Pd", "Pd", "Pd", "Pd", "Pd", "Pd", "Bi", "Bi", "Bi", "Bi", "Bi", "Bi", "Bi", "Bi", "Bi"], "cartesian_positions_angstrom": [[1.473, 7.489, -17.504], [-6.722, 6.684, -14.996], [1.781, 10.734, -14.457], [-2.124, 8.082, -15.065], [-4.792, 8.614, -14.399], [-1.338, 10.748, -14.048], [-0.556, 0.87, -12.886], [-6.126, 5.021, -12.746], [-2.752, 8.947, -12.33], [0.273, 9.051, -12.657], [-1.056, 4.178, -12.249], [-5.372, 9.363, -11.493], [-3.615, 6.298, -12.908], [-3.792, 3.535, -12.091], [-2.103, 11.204, -10.935], [-6.22, 6.545, -10.5], [-2.169, 2.175, -10.306], [0.062, 6.399, -10.698], [-4.911, 10.385, -8.727], [0.025, 10.344, -8.522], [-4.201, 6.202, -8.686], [0.018, 2.085, -8.747], [-2.337, 7.475, -10.126], [-2.389, 9.722, -8.526], [-4.133, 4.162, -7.262], [-4.254, 8.268, -7.348], [-0.045, -0.002, -7.387], [0.06, 4.052, -7.251], [0.078, 8.327, -7.16], [0.674, 6.209, -8.388], [-6.265, 4.142, -5.968], [-6.217, 8.286, -5.854], [2.157, 8.329, -5.852], [-2.042, 4.168, -5.923], [-2.1, 8.324, -5.958], [-2.078, 10.389, -4.298], [-6.233, 6.233, -4.298], [2.078, 6.233, -4.298], [-2.078, 2.078, -4.298], [-2.078, 6.233, -4.298], [-4.156, 2.078, -2.695], [-4.156, 6.233, -2.695], [-4.156, 10.389, -2.695], [0.0, 2.078, -2.695], [0.0, 6.233, -2.695], [-4.156, 4.156, -1.348], [-4.156, 8.311, -1.348], [0.0, 0.0, -1.348], [0.0, 4.156, -1.348], [0.0, 8.311, -1.348], [-6.233, 4.156, 0.0], [-6.233, 8.311, 0.0], [2.078, 8.311, 0.0], [-2.078, 4.156, 0.0], [-2.078, 8.311, 0.0], [-2.078, 10.389, 1.603], [-6.233, 6.233, 1.603], [2.078, 6.233, 1.603], [-2.078, 2.078, 1.603], [-2.078, 6.233, 1.603], [-4.156, 2.078, 3.206], [-4.156, 6.233, 3.206], [-4.156, 10.389, 3.206], [0.0, 2.078, 3.206], [0.0, 6.233, 3.206], [-4.156, 4.156, 4.554], [-4.156, 8.311, 4.554], [0.0, 0.0, 4.554], [0.0, 4.156, 4.554], [0.0, 8.311, 4.554], [-6.237, 4.151, 5.897], [-6.23, 8.314, 5.9], [2.074, 8.297, 5.91], [-2.079, 4.147, 5.887], [-2.074, 8.309, 5.906], [-6.226, 6.232, 7.491], [-2.091, 2.076, 7.493], [-2.07, 6.215, 7.49], [-2.081, 10.391, 7.509], [2.073, 6.221, 7.528], [-0.002, 2.122, 9.07], [-4.144, 6.175, 9.087], [-4.151, 10.357, 9.117], [-4.154, 2.106, 9.116], [-0.023, 6.197, 9.124], [0.036, 0.039, 10.366], [-4.165, 8.23, 10.432], [-0.049, 8.312, 10.4], [-4.1, 4.156, 10.524], [-0.03, 4.134, 10.521], [2.081, 8.302, 11.629], [-6.237, 4.162, 11.781], [-2.099, 8.302, 11.786], [-6.226, 8.246, 11.813], [-2.063, 4.116, 12.0], [-2.772, 10.411, 13.286], [2.568, 6.285, 13.243], [-1.892, 6.33, 13.542], [-6.392, 6.175, 13.462], [-2.191, 1.819, 13.476], [-3.538, 12.036, 15.927], [0.87, 6.461, 15.739], [-3.569, 4.882, 15.857], [-0.552, 9.869, 15.488], [-0.294, 3.041, 15.532], [-4.424, 8.309, 15.57], [2.196, 9.014, 16.011], [-6.086, 6.02, 16.087], [-1.831, 7.286, 16.033], [0.094, 8.363, 17.935], [0.081, 1.48, 17.972], [-4.017, 6.822, 17.974], [-1.445, 6.066, 18.783], [2.711, 7.498, 18.717], [-5.65, 4.634, 18.808], [-2.648, 9.425, 18.017], [-2.556, 2.514, 18.225], [-6.618, 8.021, 18.12], [0.078, 1.497, 20.863], [-4.233, 6.99, 20.828], [0.001, 8.425, 20.787], [-2.984, 10.528, 21.459], [-3.011, 3.604, 21.524], [1.034, 5.052, 21.326], [-1.616, 6.184, 21.602], [2.598, 7.514, 21.555], [-5.681, 4.72, 21.681], [-3.696, 12.375, 23.517], [-3.647, 5.674, 23.585], [0.458, 7.165, 23.468], [-2.188, 8.175, 23.758], [2.07, 9.489, 23.642], [-5.358, 9.877, 23.79], [-0.903, 4.736, 23.96], [-4.349, 11.713, 26.249], [-0.97, 11.592, 24.137], [-2.042, 13.641, 27.387], [-3.158, 5.705, 26.398], [0.542, 7.189, 26.281]]}}], "notes_on_the_results": {"notes": ["in 2 of its 4 cells the two crystals have mixed, so the interface isn't abrupt: the barrier there is that of the mixed layer found, and not of the contact's own crystal and face, and the interface energy includes the heat of that reaction, as far as this thin cell and short search let it go", "the search could add or remove atoms at the chemical potentials given, as if from a reservoir, and the interface energy includes what that gained; had the two crystals been their only source, with pure elements left over or the alloy's proportions shifted, the same cells would give 0.92 J/m², or less if those elements reacted in turn", "along (001) this ordered alloy is a stack of pure planes, and the search tried only three of each face's four endings, so which parent compound's layer meets the contact, and a surplus of up to a plane, may come from that limit or from only a slight preference"]}, "run_times": ["structure search with the learned potential PET-MAD, 5 runs (139 to 172 atoms): 570 to 912 s each on 16 vCPUs (AMD EPYC).", "r²SCAN relaxation in our DFT code, 2 runs (139 to 158 atoms): 309 to 486 s each on 16 vCPUs (AMD EPYC, Intel Xeon).", "r²SCAN single point in our DFT code (158 atoms): 246 s on 60 vCPUs (AMD EPYC).", "r²SCAN relaxation in our DFT code, 2 runs (172 atoms): 205 to 244 s each on 60 vCPUs (AMD EPYC).", "r²SCAN single point in our DFT code, 3 runs (139 to 172 atoms): 154 to 328 s each on 60 vCPUs (AMD EPYC)."]}